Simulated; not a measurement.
{"formula": "SiC", "space_group": "P6_3mc", "property": "phonon-limited carrier mobility", "of": {"carriers": "electrons"}, "method": {"name": "Iterated Boltzmann equation with all phonons and electron–phonon matrix elements in PBEsol at the structure given, dipoles and quadrupoles included, on bands that our own script fitted to HSE06's, without spin–orbit coupling", "program": "ABINIT 10.8.3, and our DFT code for HSE06's bands", "known_error": "It leaves out defects, dopants and two-phonon scattering, and in our tests on ten mobilities it gave 0.7 to 3.2 times the measured value, and typically 1.7 times."}, "notes": ["The conductivity mass is the harmonic mean over three axes.", "Values without an axis are means over directions.", "The acoustic phonons' share is that of the resistivity's mean over directions, on the coarser mesh of wavevectors.", "The remaining notes are on the crystal's structure and ground state.", "The gap in r²SCAN is typically 20 to 30% too narrow, by our tests."], "caution": "The crystal's structure or ground state is in some doubt; see the notes after the results.", "values": {"drift_mobility_300K_cm2_per_V_s": 1700, "drift_mobility_by_axis_300K_cm2_per_V_s": {"a": 1400, "c": 2300}, "weighted_mobility_300K_cm2_per_V_s": 710, "diffusion_coefficient_300K_cm2_per_s": 44, "momentum_relaxation_time_300K_fs": 340, "acoustic_branches_share_of_resistance_to_nearest_5_percent": 20, "conductivity_mass_300K_in_electron_masses": 0.35, "conductivity_mass_by_axis_300K_in_electron_masses": {"a": 0.42, "c": 0.25}, "density_of_states_mass_of_all_valleys_300K_in_electron_masses": 0.56, "effective_density_of_states_300K_1e19_per_cm3": 1.0, "modelled_seebeck_coefficient_at_1e18_per_cm3_300K_microvolt_per_K": -370, "modelled_highest_power_factor_300K_microwatt_per_cm_K2": 79, "electronic_permittivity": 6.4, "static_permittivity": 9.9, "highest_phonon_energy_meV": 121}, "structure": {"cell": {"a": 3.075, "c": 5.048}, "sites": [["Si", "2b", "1/3", "2/3", 0], ["C", "2b", "1/3", "2/3", 0.3758]], "relaxed_in": "r²SCAN", "starting_structure": "a measured one from the Crystallography Open Database"}, "measured": ["The measured electronic permittivity is 6.84, along c, at 300 K, from measured refractive indices, on a single crystal (assessed by Adachi, Optical Constants of Crystalline and Amorphous Semiconductors, 1999).", "The measured electronic permittivity is 6.51, in the basal plane, at 300 K, from measured refractive indices, on a single crystal (assessed by Adachi, Optical Constants of Crystalline and Amorphous Semiconductors, 1999)."], "ground_state": {"method": "r²SCAN", "program": "our DFT code", "energy_above_hull_meV_per_atom": 0, "magnetic_order": "none"}, "notes_on_the_results": {"notes": ["The electrons lie in two valleys at K. The band's next minimum is 0.58 eV further from the gap, in three valleys at M.", "The permittivities are PBEsol's, with its gap widened by 1.05 eV, as much as HSE06 widens it between PBEsol's edges. 1/ε∞ − 1/ε₀, together with the polar phonons' energy, sets how strongly those of long wavelength scatter. At shorter wavelengths the scattering keeps more of PBEsol's own screening.", "The Seebeck coefficient and the power factor are from a model with these carriers alone, in which the conductivity is a power of the energy, fitted to the Boltzmann equation's solution. The power factor is the highest within the doping that the model covers, at about 10¹⁹ per cm³. The model leaves out scattering by dopants, screening by their carriers, and phonon drag. In our tests on 19 samples of seven crystals, within the doping that it covers, it gave 0.3 to 1.4 times the measured Seebeck coefficients, and typically 0.8 times. It gave 1.2 to 6 times four measured power factors. Whether a crystal with so wide a gap can be doped that far isn't calculated.", "With PBEsol's own bands (conductivity mass 0.36 mₑ) and electronic permittivity (7.1), the mobility would be about the same. With a third as many wavevectors for the carriers, the mobility is 8% higher. That is for the mean. The coarser mesh gives 1,600 in the basal plane and 2,400 along c.", "The remaining notes are on the crystal's structure and ground state.", "Another structure of this formula is level with the crystal within the error of its estimate. The estimate rests on a stored DFT result in VASP's r²SCAN, shifted by a fit to the scale of our DFT code's r²SCAN. Only the shift depends on a structure that a learned potential relaxed."]}, "run_times": {"this_property": ["ABINIT, PBEsol search for band valleys with its ground state (4 atoms): 46 s on 32 vCPUs (Intel Xeon).", "ABINIT, PBEsol DFPT electron–phonon coupling with its ground state and iterative Boltzmann mobilities (4 atoms, 75-point q-mesh, k-meshes up to 68×68×48 near the band edge): 6.8 min on 60 vCPUs (AMD EPYC)."]}}